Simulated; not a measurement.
{"formula": "CsRb(NH2)2", "space_group": "Pm", "property": "Bader charges", "method": {"name": "r²SCAN+rVV10, with Bader's analysis of the density", "program": "our DFT code", "known_error": "In our tests on over 100 crystals, our DFT code's and VASP's mean charges of an element differed by 0.01 e in the median, and by about 0.3 e at most, in perchlorates, where our DFT code's match a calculation with all the electrons."}, "notes": ["A Bader charge is not an oxidation state: in a salt it's usually smaller, and in an alloy it also counts how the atoms share the space.", "Our own script averages the atoms' charges, and gives any maximum of the density on a bond between two like atoms of a non-metal or metalloid to those atoms.", "The remaining notes are on the crystal's structure and ground state.", "The gap in r²SCAN+rVV10 is typically 20 to 30% too narrow, by our tests."], "values": {"mean_charges_e": {"Cs": 0.8, "Rb": 0.83, "N": -1.33, "H": 0.26}, "mean_basin_volumes_Å3": {"Cs": 36.2, "Rb": 28.9, "N": 21.4, "H": 4.8}}, "structure": {"cell": {"a": 4.933, "b": 4.006, "c": 6.516, "beta": 98.68}, "sites": [["Cs", "1a", 0, 0, 0], ["Rb", "1b", 0.4114, 0.5, 0.6041], ["N", "1a", 0.9131, 0, 0.5315], ["N", "1b", 0.4763, 0.5, 0.0853], ["H", "2c", 0.5434, 0.3023, 0.1793], ["H", "2c", 0.8755, 0.1971, 0.4308]], "relaxed_in": "r²SCAN+rVV10", "starting_structure": "a calculated one from the Open Quantum Materials Database"}, "ground_state": {"method": "r²SCAN+rVV10", "program": "our DFT code", "energy_above_hull_meV_per_atom": 7, "magnetic_order": "none"}, "run_times": {"this_property": ["Our DFT code, r²SCAN+rVV10 single point with Bader charges (8 atoms, 320 k-points): 17 s on 4 vCPUs (Intel Xeon)."]}}